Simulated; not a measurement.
{"formula": "LiPd2O4", "space_group": "Imma", "property": "orbital make-up of the electronic states", "method": {"name": "r²SCAN, with Löwdin's projections of the states", "program": "our DFT code", "known_error": "In our tests on 61 crystals, our DFT code and VASP agreed within 0.05 eV on a centre and 1 point on a share nine times in ten, but another choice of orbitals often changes a share by 10 to 60% of itself, and typically moves a centre by 0.1 eV, or by 0.3 for an early metal's d and 0.7 for a metal's p."}, "notes": ["Our DFT code projects the states on free atoms' orbitals, made orthogonal by Löwdin's method, and our own script averages over energy, so counts and shares are approximate.", "A shell's centre is the mean energy of the middle 80% of its filled states, over all its element's atoms, and its marks are the means around their 10% and 90% points. Its count includes its share of the bonds, so a formally empty shell has one too.", "What a shell has below the lowest energy that is counted, as in the 2s bands of N, O and F, is left out, so its count can be short.", "Energies are from the valence-band top, and states are counted down to −12 eV. A shell may have gaps between its marks, so its centre is a mean and needn't be a level. Weight in a distant band can pull a mark far out, and the centre too.", "The shares of the highest filled and the lowest empty state are means over any states that are degenerate with them. Those within 0.3 eV can differ, since a flatter band nearby can outweigh that state.", "The rest of the states lies in shells that aren't named, such as most elements' outer s, or in no orbital, as between the atoms. Most metals' empty p shells aren't projected on, so their neighbours' counts and shares take in part of that weight.", "The remaining notes are on the crystal's structure and ground state.", "r²SCAN can choose the wrong magnetic order, or give one to a crystal that really has none."], "caution": "The crystal's structure or ground state is in some doubt; see the notes after the results.", "values": {"filled_shells": {"Pd 4d": {"electrons_per_atom": 8.0, "centre_eV": -3.96, "lower_mark_eV": -6.8, "upper_mark_eV": -1.4}, "O 2p": {"electrons_per_atom": 4.9, "centre_eV": -4.07, "lower_mark_eV": -6.7, "upper_mark_eV": -1.5}}, "shares_within_0.3_eV_of_the_valence_band_top_percent": {"O 2p": 52, "Pd 4d": 43, "the rest": 5}, "shares_within_0.3_eV_of_the_conduction_band_bottom_percent": {"Pd 4d": 51, "O 2p": 37, "the rest": 13}, "shares_of_the_highest_filled_state_percent": {"O 2p": 55, "Pd 4d": 41, "the rest": 4}, "shares_of_the_lowest_empty_state_percent": {"Pd 4d": 52, "O 2p": 32, "the rest": 15}}, "structure": {"cell": {"a": 5.935, "b": 5.987, "c": 8.995}, "sites": [["Li", "4e", 0, 0.25, 0.6398], ["Pd", "4a", 0, 0, 0], ["Pd", "4c", 0.25, 0.25, 0.25], ["O", "8h", 0, 0.0228, 0.2224], ["O", "8i", 0.2255, 0.25, 0.9954]], "relaxed_in": "r²SCAN", "starting_structure": "a calculated one from the Alexandria database"}, "ground_state": {"method": "r²SCAN", "program": "our DFT code", "energy_above_hull_meV_per_atom": 37, "magnetic_order": "antiferromagnetic"}, "notes_on_the_results": {"notes": ["The remaining notes are on the crystal's structure and ground state.", "Without a U, the gap in r²SCAN of a compound with moments on an open d shell can be several times too narrow."]}, "run_times": {"this_property": ["Our DFT code, r²SCAN single point with density of states (28 atoms, 100 k-points, 700-point k-mesh for the density of states, spin-polarised): 56 s on 16 vCPUs (AMD EPYC)."]}}